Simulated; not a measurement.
{"formula": "CsCdBi", "space_group": "P4/nmm", "property": "relaxed structure and formation energy", "method": {"name": "r²SCAN+rVV10", "program": "dft"}, "notes": ["A learned potential took the relaxation's first steps, and DFT finished it. No distortion of lower symmetry was looked for, except any that an order of spins or orbitals brings, so the crystal may be unstable against one.", "The values with spin–orbit coupling rest on a further run, with no atom moved. All the others leave it out.", "The hull is built from a list of measured and predicted phases of these elements, in the same method. Most of those were relaxed by a learned potential and then loosely by DFT, which in a few left the potential's cell as it was.", "Without spin–orbit coupling, which lowers free atoms of Tl, Pb, Bi and Po, the cohesive energy is too high.", "The states at the Fermi level are averaged over about 0.1 eV.", "The formation energy is relative to bcc Cs, hcp Cd and rhombohedral Bi."], "structure": {"origin_choice": 2, "cell": {"a": 5.041, "c": 8.94}, "sites": [["Cs", "2c", 0.25, 0.25, 0.3441], ["Cd", "2a", 0.75, 0.25, 0], ["Bi", "2c", 0.25, 0.25, 0.8086]], "relaxed_in": "r²SCAN+rVV10", "before_relaxation": {"source": "a calculated one from the Open Quantum Materials Database", "space_group": "P4/nmm", "origin_choice": 2, "cell": {"a": 5.128, "c": 9.112}, "sites": [["Cs", "2c", 0.25, 0.25, 0.3357], ["Cd", "2a", 0.75, 0.25, 0], ["Bi", "2c", 0.25, 0.25, 0.8107]]}}, "values": {"formation_energy_eV_per_atom": -0.45, "energy_above_hull_meV_per_atom": 0, "cohesive_energy_eV_per_atom": 2.0, "band_gap_eV": 0.0, "states_at_fermi_level_per_eV_per_atom": 0.12, "unenhanced_sommerfeld_coefficient_mJ_per_K2_per_mol_of_atoms": 0.28, "density_g_per_cm3": 6.64, "volume_Å3_per_atom": 37.86, "magnetic_order": "none", "formation_energy_with_spin_orbit_eV_per_atom": -0.444, "band_gap_with_spin_orbit_eV": 0.0, "states_at_fermi_level_with_spin_orbit_per_eV_per_atom": 0.09, "dimensions_of_bonding": 3, "is_polar": false, "nearest_neighbours_Å": {"Cd–Bi": 3.05, "Cs–Bi": 3.82}, "neighbours": {"Cs": "5 Bi (4 at 3.82 and 1 at 4.15 Å), 4 Cd at 3.98 Å and 4 Cs at 4.53 Å [1 more Bi at 4.79 Å]", "Cd": "4 Bi at 3.05 Å, 4 Cd at 3.56 Å and 4 Cs at 3.98 Å", "Bi": "4 Cd at 3.05 Å and 5 Cs (4 at 3.82 and 1 at 4.15 Å) [1 more Cs at 4.79 Å]"}, "lowest_mixture_of_other_formulas": [{"formula": "CsCd2Bi2", "space_group": "P4/nmm", "share_of_atoms": 0.562, "formation_energy_eV_per_atom": -0.314, "structure_is_from": "Alexandria"}, {"formula": "Cs4CdBi2", "space_group": "R-3m", "share_of_atoms": 0.379, "formation_energy_eV_per_atom": -0.51, "structure_is_from": "OQMD"}, {"formula": "CsCd13", "space_group": "Fm-3c", "share_of_atoms": 0.058, "formation_energy_eV_per_atom": -0.088, "structure_is_from": "the Materials Project"}], "energy_above_that_mixture_meV_per_atom": -75}, "notes_on_the_results": {"notes": ["An estimate puts this formula's other structure higher. It rests on a stored DFT result in the DFT code's r²SCAN, shifted by a fit to the scale of the DFT code's r²SCAN+rVV10. Only the shift depends on a structure that a learned potential relaxed. The nearest is in space group Pnma, and is estimated to lie about 20 meV per atom higher.", "The relaxed crystal is itself among the listed phases, one from OQMD.", "No lower state came from starting with parallel spins.", "It has no gap, as the valence and conduction bands overlap, by at least 0.21 eV.", "With spin–orbit coupling any gap is at most 0.03 eV."], "on_the_method": {"known_error": "On compounds with a large volume per atom in our tests, it missed measured formation enthalpies by 0.06 eV per atom and volumes by 1.7% on average. Its competing phases and elements may have used any of our builds. Put on one zero, their energies agreed within 0.13 meV per atom in nine of ten, but about one magnetic run in fifty ended in another state."}}, "run_times": {"relaxation_and_ground_state": ["The learned potential PET-MAD, first guess at the structure, which DFT may not use (6 atoms): 10 s on 4 vCPUs (Intel Xeon).", "r²SCAN+rVV10 single point, 4 runs (6 atoms): from 10 s (150 k-points, light settings) to 15 s (150 k-points, spin-polarised, light settings) on 4 vCPUs (Intel Xeon), summing to 54 s.", "r²SCAN+rVV10 relaxation (6 atoms, 150 k-points, 6 steps): 23 s on 4 vCPUs (Intel Xeon).", "r²SCAN+rVV10 relaxation (6 atoms, 384 k-points, 5 steps): 10 s on 16 vCPUs (Intel Xeon).", "r²SCAN+rVV10 single point with band energies, 2 runs (6 atoms, 192 k-points): 9 s (bands at 123 k-points) and 17 s (bands at 301 k-points) on 16 vCPUs (Intel Xeon).", "r²SCAN+rVV10 single point with band energies, 2 runs (6 atoms, 192 k-points): 14 s (bands at 10 k-points) and 15 s (bands at 7 k-points) on 4 vCPUs (Intel Xeon).", "r²SCAN+rVV10 single point with density of states (6 atoms, 108 k-points, 864-point k-mesh for the density of states): 17 s on 4 vCPUs (Intel Xeon).", "r²SCAN+rVV10+SOC single point with density of states (6 atoms, 108 k-points, 864-point k-mesh for the density of states): 1.9 min on 16 vCPUs (Intel Xeon).", "r²SCAN+rVV10+SOC single point with band energies (6 atoms, 108 k-points, bands at 13 k-points): 11 s on 16 vCPUs (Intel Xeon).", "Together these used 51 vCPU-minutes."]}}